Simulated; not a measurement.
{"formula": "Sc2NiAs2", "space_group": "P6_3/mmc", "property": "band gap", "method": {"name": "HSE06, without phonons or spin–orbit coupling", "program": "dft", "known_error": "In our tests HSE06 closed several narrow gaps, of up to 0.3 eV, and an optical one of 0.75 eV. A zero can also be false where the real crystal has a lower symmetry."}, "values": {"band_gap_eV": 0.0}, "structure": {"cell": {"a": 3.951, "c": 13.141}, "sites": [["Sc", "4f", "1/3", "2/3", 0.6162], ["Ni", "2b", 0, 0, 0.25], ["As", "2a", 0, 0, 0], ["As", "2c", "1/3", "2/3", 0.25]], "relaxed_in": "r²SCAN", "starting_structure": "a calculated one from the Alexandria database"}, "ground_state": {"method": "r²SCAN", "program": "dft", "energy_above_hull_meV_per_atom": 34, "band_gap_eV": 0.0, "magnetic_order": "none"}, "run_times": {"this_property": ["HSE06 single point with band energies (10 atoms, 98 k-points, bands at 3 k-points): 30 s on 16 vCPUs (AMD EPYC)."]}}